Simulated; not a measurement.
{"formula": "CaNiVO(PO4)2", "space_group": "Pnma", "property": "surface energy and band edges", "of": {"face": "(0 0 1)", "termination": "2 O (out of VO2P), with O at 0.41 Å, VP (out of VO2P) at 1.43 Å and CaO4P at 1.66 Å beneath it as cut"}, "method": {"name": "r²SCAN+U (U = 2.4 eV on Ni and 1 eV on V) on a slab", "program": "dft"}, "notes": ["The cut isn't flat, but goes round some atoms.", "The cut breaks 8.9 Ni–O (2.02 to 2.11 Å) and 4.4 Ca–O (2.46 to 2.54 Å) bonds per nm², for the two new faces together.", "In the slab, the orbitals that have a U started from the crystal's own filling. The free atoms were slightly shaken. The outer ions' other fillings weren't searched, and one may lie lower.", "The slab is bare and stoichiometric. A learned potential (PET-OMat) chose its cut and starting positions, from which r²SCAN+U relaxed it, with its middle held.", "The remaining notes are on the crystal's structure and ground state.", "In our tests on oxides, the gap in r²SCAN with a U missed measured ones by 0.5 eV on average, and was about as often too wide as too narrow.", "r²SCAN+U can choose the wrong magnetic order, or give one to a crystal that really has none."], "caution": "Some of these results are doubtful; see the notes after them.", "values": {"surface_energy_J_per_m2": null, "ionisation_energy_eV": null, "electron_affinity_eV": null}, "structure": {"cell": {"a": 14.109, "b": 6.402, "c": 7.348}, "sites": [["Ca", "4c", 0.219, 0.25, 0.1212], ["Ni", "4a", 0, 0, 0], ["V", "4c", 0.1179, 0.25, 0.656], ["P", "4c", 0.3095, 0.25, 0.6173], ["P", "4c", 0.4366, 0.25, 0.1465], ["O", "4c", 0.0132, 0.25, 0.4969], ["O", "4c", 0.0631, 0.25, 0.8581], ["O", "4c", 0.2322, 0.25, 0.4655], ["O", "4c", 0.2461, 0.25, 0.7906], ["O", "4c", 0.4835, 0.25, 0.3342], ["O", "8d", 0.1302, 0.5519, 0.1115], ["O", "8d", 0.1308, 0.5608, 0.6299]], "relaxed_in": "r²SCAN+U (U = 2.4 eV on Ni and 1 eV on V)", "starting_structure": "a measured one from the Crystallography Open Database", "slab": {"atoms": 112, "thickness_A": 14.7, "surface_cell": {"a": 6.4, "b": 14.11, "gamma": 90.0}}}, "ground_state": {"method": "r²SCAN+U", "program": "dft", "energy_above_hull_meV_per_atom": 0, "magnetic_order": "antiferromagnetic"}, "notes_on_the_results": {"notes": ["The slab, or the cell that it's set against, may not have kept the crystal's state of spins and orbitals, since the slab has under a quarter of that cell's gap. So its figures are unreliable, and none is given as a value."], "on_the_method": {"known_error": "None applies, since it gives no value."}}, "run_times": {"this_property": ["The learned potential PET-OMat, first guess at the structure, which DFT may not use (112 atoms): 14 s on 4 vCPUs (Intel Xeon).", "The learned potential PET-OMat, screening and relaxations of candidate slabs, 4 runs: from 8 s (at most 96 atoms) to 6.5 min (at most 200 atoms, 2 faces) on 16 vCPUs (AMD EPYC), summing to 13 min.", "r²SCAN+U relaxation in a fixed cell, 5 runs (112 atoms, spin-polarised): from 5.4 min (16 k-points, 6 steps) to 14 min (30 k-points, 7 steps) on 16 vCPUs, summing to 50 min.", "r²SCAN+U relaxation in a fixed cell (224 atoms, 8 k-points, spin-polarised, cell with vacuum, 7 steps): 15 min on 32 vCPUs (AMD EPYC).", "r²SCAN+U single point, 8 runs (spin-polarised): from 82 s (112 atoms, 16 k-points) to 14 min (224 atoms, 10 k-points, cell with vacuum) on 16 vCPUs, summing to 34 min.", "r²SCAN+U single point with band energies, 3 runs (spin-polarised): from 37 s (112 atoms, 4 k-points, bands at 1 k-point) to 29 min (224 atoms, 10 k-points, bands at 17 k-points, cell with vacuum) on 16 vCPUs (AMD EPYC), summing to 30 min.", "HSE06 single point with band energies (112 atoms, 4 k-points, bands at 3 k-points, spin-polarised): 6.2 min on 32 vCPUs (AMD EPYC).", "HSE06 single point, with its SCF unconverged, 2 runs (112 atoms, 6 k-points, spin-polarised, cell with vacuum): 39 to 62 min each on 32 vCPUs (Intel Xeon).", "Together these used 99 vCPU-hours.", "These runs were for 2 cuts of its faces together."]}}